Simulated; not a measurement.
{"formula": "Ba3Mo2O6N2", "space_group": "R-3m", "property": "refractive index and optical absorption", "method": {"name": "r²SCAN by independent particles, moved to HSE06's gap, without excitons, local fields, phonons or spin–orbit coupling", "program": "dft", "known_error": "In our tests on 54 crystals with direct gaps over 1.2 eV, it missed the refractive index measured below the gap by 3% on average, while Abbe numbers were about a quarter too high, and absorption near the edge was often only half the measured."}, "notes": ["The onsets share the error of HSE06's gap. In our tests on 35 oxides of early transition metals to which it gave over 4 eV, HSE06's gap was always wider than the measured one, mostly an edge of absorption, by 1.0 eV on average.", "Coordinates of k are in the reciprocal axes of the conventional cell.", "The remaining notes are on the crystal's structure and ground state.", "In a wide-gap oxide of Ti, V, Nb, Ta, Mo or W, the gap in r²SCAN is typically 0 to 15% below the measured edge of absorption, by our tests."], "caution": "The crystal's structure or ground state is in some doubt; see the notes after the results.", "values": {"refractive_index_at_long_wavelengths": 2.07, "electronic_permittivity": 4.28, "refractive_index_at_589_nm": 2.12, "refractive_index_at_589_nm_by_polarisation": {"across c": 2.03, "along c": 2.3}, "birefringence_at_long_wavelengths": 0.235, "birefringence_at_589_nm": 0.269, "abbe_number": 26, "onset_of_direct_absorption_at_1_per_μm_eV": 4.54, "onset_above_band_gap_eV": 0.2, "onset_of_direct_absorption_at_10_per_μm_eV": 4.64, "direct_absorption_at_589_nm_per_μm": 0, "efficiency_of_an_ideal_solar_cell_0.5_μm_thick_by_direct_absorption_percent": 0.0}, "structure": {"cell": {"a": 5.99, "c": 21.422}, "sites": [["Ba", "3a", 0, 0, 0], ["Ba", "6c", 0, 0, 0.2016], ["Mo", "6c", 0, 0, 0.4068], ["O", "18h", 0.167, 0.833, 0.1017], ["N", "6c", 0, 0, 0.3263]], "relaxed_in": "r²SCAN", "starting_structure": "a calculated one from the Materials Project"}, "ground_state": {"method": "r²SCAN", "program": "dft", "energy_above_hull_meV_per_atom": 9, "magnetic_order": "none"}, "notes_on_the_results": {"notes": ["Every transition is moved up by 0.90 eV, which makes the least direct gap 4.50 eV, as in HSE06. The band gap in HSE06 is 4.35 eV, and without phonons nothing is absorbed between the two.", "The transition across r²SCAN's least direct gap, at a point near k = (0.42, 0, 0.83), is forbidden or nearly so: its Kane energy 2|p|²/m is under 0.01 eV. The first transition at that point whose mean Kane energy is 1 eV or more lies 1.98 eV higher.", "The polarisations' onsets lie close together: their spread, from where one reaches 1 per μm to where all do, is 0.06 eV.", "Up to 12 eV, the mean ε₂, smoothed, has peaks of 3.7 at 4.8 eV, 8.1 at 7.0 eV, 5.8 at 9.2 eV and 4.5 at 11.0 eV.", "The remaining notes are on the crystal's structure and ground state.", "The crystal lies 9 meV per atom above another structure of this formula, one from our own calculations in space group C2."]}, "run_times": {"this_property": ["HSE06 single point with band energies (13 atoms, 25 k-points, bands at 4 k-points): 14 s on 16 vCPUs (AMD EPYC).", "r²SCAN single point with independent-particle optics, 2 runs (13 atoms, 108 k-points): 16 s (1 k-point for the optics, 50 empty bands) and 11 min (70 empty bands) on 4 vCPUs (AMD EPYC).", "Together these used 47 vCPU-minutes."]}}